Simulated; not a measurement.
{"formula": "Pb3(BO3)2", "space_group": "C2/m", "property": "one free layer's structure and bands, and the energy to peel it off the crystal", "method": {"name": "r²SCAN+rVV10, with HSE06 for the gap that is marked so", "program": "dft", "known_error": "In our tests its exfoliation energies lay within the wide scatter of measurements for three crystals and 35% under the one measurement for a fourth, the gaps of 11 monolayers were on average a fifth narrower than tunnelling spectra give on a substrate (which itself narrows them), and the ionisation energies of three dichalcogenides were within 0.15 eV of the usual values on a substrate, so that with the narrow gaps their affinities came out 0.4 to 0.6 eV too large, while wide-gap BN's ionisation energy was 1.5 eV too small. Those tests were all without HSE06."}, "notes": ["Here k is in the reciprocal vectors of the layer's cell.", "The layer's other figures leave out spin–orbit coupling.", "The layer was relaxed with about 14 Å of vacuum between its images, keeping its symmetry, and wasn't tested for distortions or unstable vibrations. Its cell is converged to about 0.3% by its stress, with any steps made between relaxations in fixed cells.", "The space group and the ground state are the bulk crystal's, as are the sizes of the errors in the later notes, though their warnings about the method hold for the layer too.", "The remaining notes are on the crystal's structure and ground state.", "The gap in r²SCAN+rVV10 is typically 20 to 30% too narrow, by our tests.", "With spin–orbit coupling a gap in r²SCAN+rVV10 is usually too narrow, so it needn't be nearer the real one than the gap without."], "caution": "Some of these results are doubtful; see the notes after them.", "values": {"exfoliation_energy_meV_per_Å2": 28.9, "exfoliation_energy_meV_per_atom": 45, "layer_band_gap_eV": 3.42, "layer_gap_is_direct": null, "layer_least_direct_gap_eV": 3.44, "layer_least_direct_gap_at": "k = (0.5, 0)", "layer_band_gap_hse06_eV": 4.15, "layer_band_gap_with_spin_orbit_eV": 3.23, "layer_ionisation_energy_eV": 5.4, "layer_electron_affinity_eV": 1.98, "layer_magnetic_order": "none", "layer_thickness_between_outermost_nuclei_Å": 6.85, "layer_strain_when_freed_percent": {"least": -1.6, "greatest": 1.1}, "layer_spacing_in_the_crystal_Å": 9.59, "shortest_contact_between_layers_Å": 2.93}, "structure": {"free_layer": {"layer_group_in_its_standard_setting": "c2/m11", "cell": {"a": 4.141, "b": 4.141, "gamma": 100.06}, "columns": ["element", "x", "y", "height_Å"], "atoms": [["Pb", 0.2064, 0.7936, -3.427], ["Pb", 0.0, 0.0, 0.0], ["Pb", 0.7936, 0.2064, 3.427], ["B", 0.6629, 0.3371, -2.212], ["B", 0.3371, 0.6629, 2.212], ["O", 0.5593, 0.4407, -3.423], ["O", 0.5012, 0.0503, -1.642], ["O", 0.9497, 0.4988, -1.642], ["O", 0.0503, 0.5012, 1.642], ["O", 0.4988, 0.9497, 1.642], ["O", 0.4407, 0.5593, 3.423]], "relaxed_in": "r²SCAN+rVV10"}, "bulk_crystal": {"cell": {"a": 6.275, "b": 5.405, "c": 9.612, "beta": 93.6}, "sites": [["Pb", "2a", 0, 0, 0], ["Pb", "4i", 0.2275, 0, 0.3556], ["B", "4i", 0.3186, 0, 0.7701], ["O", "4i", 0.413, 0, 0.6433], ["O", "8j", 0.2391, 0.2795, 0.1709]], "relaxed_in": "r²SCAN+rVV10", "starting_structure": "a calculated one from the Alexandria database"}}, "ground_state": {"method": "r²SCAN+rVV10", "program": "dft", "energy_above_hull_meV_per_atom": 27, "magnetic_order": "none"}, "notes_on_the_results": {"notes": ["The layer's gap comes out indirect, with its valence top at a point near k = (0.46, −0.09) and its conduction bottom at k = (0.5, 0), but by under 0.1 eV, too little for the method to settle.", "In HSE06, by the DFT code, at the same positions and without spin–orbit coupling, the layer's gap is 4.15 eV, direct or nearly so. The crystal's gap in HSE06 is 3.75 eV.", "In the DFT code's r²SCAN+rVV10, the layer's gap is 3.23 eV with spin–orbit coupling and 3.42 eV without.", "The shortest contact between the crystal's layers is Pb–O, which may be partly a chemical bond, unlike those in the van der Waals crystals of our tests."]}, "run_times": {"this_property": ["r²SCAN+rVV10 single point, 8 runs (11 atoms): from 5 s (36 k-points, cell with vacuum) to 43 s (108 k-points) on 4 vCPUs, summing to 1.9 min.", "r²SCAN+rVV10 relaxation in a fixed cell (11 atoms, 36 k-points, cell with vacuum, 6 steps): 6 s on 16 vCPUs (AMD EPYC).", "r²SCAN+rVV10 relaxation in a fixed cell, 3 runs (11 atoms, 36 k-points, cell with vacuum): from 8 s (6 steps) to 11 s (7 steps) on 4 vCPUs, summing to 30 s.", "r²SCAN+rVV10 single point, 2 runs (11 atoms, cell with vacuum): 7 s (21 k-points) and 11 s (36 k-points) on 4 vCPUs (Intel Xeon).", "r²SCAN+rVV10 single point with band energies, 6 runs (11 atoms, cell with vacuum): from 4 s (32 k-points, bands at 72 k-points) to 14 s (32 k-points, bands at 45 k-points) on 16 vCPUs, summing to 49 s.", "HSE06 single point with band energies, 2 runs (11 atoms): 9 s (21 k-points, bands at 3 k-points, cell with vacuum) and 10 s (30 k-points, bands at 6 k-points) on 16 vCPUs.", "r²SCAN+rVV10+SOC single point with band energies, 2 runs (11 atoms, 21 k-points, cell with vacuum): 8 s (bands at 12 k-points) and 17 s (with a search for the band edges over many further k-points) on 16 vCPUs (Intel Xeon).", "Together these used 37 vCPU-minutes."]}}